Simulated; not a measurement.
{"formula": "Sr6Ge2N", "space_group": "P2_1/c", "property": "Bader charges", "method": {"name": "r²SCAN, with Bader's analysis of the density", "program": "our DFT code", "known_error": "In our tests on over 100 crystals, our DFT code's and VASP's mean charges of an element differed by 0.01 e in the median, and by about 0.3 e at most, in perchlorates, where our DFT code's match a calculation with all the electrons."}, "notes": ["A Bader charge is not an oxidation state: in a salt it's usually smaller, and in an alloy it also counts how the atoms share the space.", "Our own script averages the atoms' charges, and gives any maximum of the density on a bond between two like atoms of a non-metal or metalloid to those atoms.", "Electrons between the atoms, as in an electride, count as an atom's unless the density has a maximum there.", "The remaining notes are on the crystal's structure and ground state.", "r²SCAN can give a metal moments that are too large, or that the real one lacks, and can choose the wrong order."], "caution": "The crystal's structure or ground state is in some doubt; see the notes after the results.", "values": {"mean_charges_e": {"Sr": 1.25, "Ge": -2.51, "N": -2.02}, "mean_basin_volumes_Å3": {"Sr": 24.0, "Ge": 57.5, "N": 21.1}, "electrons_outside_the_atoms_per_formula_unit": 0.47}, "structure": {"cell": {"a": 7.263, "b": 7.718, "c": 12.632, "beta": 124.73}, "sites": [["Sr", "4e", 0.1448, 0.0271, 0.237], ["Sr", "4e", 0.2252, 0.7124, 0.0483], ["Sr", "4e", 0.3383, 0.1784, 0.049], ["Ge", "4e", 0.268, 0.0693, 0.7486], ["N", "2a", 0, 0, 0]], "relaxed_in": "r²SCAN", "starting_structure": "a calculated one from the Alexandria database"}, "ground_state": {"method": "r²SCAN", "program": "our DFT code", "energy_above_hull_meV_per_atom": 0, "magnetic_order": "ferromagnetic", "kind_of_order_is_decided_in_this_method": false}, "notes_on_the_results": {"notes": ["The density has maxima away from the nuclei, whose 0.47 electrons per formula unit belong to no atom.", "The basins leave out 4% of the cell, where the density is under 0.001 electrons per bohr³ or belongs to no atom.", "The remaining notes are on the crystal's structure and ground state.", "The magnetic order is undecided, since a rougher run with opposed spins, which are slight within the atomic spheres, ended near or below parallel spins and wasn't followed up."]}, "run_times": {"this_property": ["Our DFT code, r²SCAN single point with Bader charges (18 atoms, 160 k-points, spin-polarised): 85 s on 16 vCPUs (AMD EPYC)."]}}